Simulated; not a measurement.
{"formula": "BaCaNi2Si2", "space_group": "P4mm", "property": "band gap", "method": {"name": "HSE06, without phonons or spin–orbit coupling", "program": "dft", "known_error": "In our tests HSE06 closed several narrow gaps, of up to 0.3 eV, and an optical one of 0.75 eV. A zero can also be false where the real crystal has a lower symmetry."}, "structure": {"cell": {"a": 3.987, "c": 8.561}, "sites": [["Ba", "1a", 0, 0, 0], ["Ca", "1b", 0.5, 0.5, 0.3982], ["Ni", "2c", 0.5, 0, 0.6676], ["Si", "1a", 0, 0, 0.5367], ["Si", "1b", 0.5, 0.5, 0.7952]], "relaxed_in": "r²SCAN+rVV10", "starting_structure": "a calculated one from the Open Quantum Materials Database"}, "values": {"band_gap_eV": 0.0}, "ground_state": {"method": "r²SCAN+rVV10", "program": "dft", "energy_above_hull_meV_per_atom": 60, "band_gap_eV": 0.0, "magnetic_order": "none"}, "run_times": {"this_property": ["HSE06 single point with band energies (6 atoms, 128 k-points, bands at 7 k-points): 21 s on 16 vCPUs (AMD EPYC)."]}}